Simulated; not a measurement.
{"film": "hydrogenated amorphous silicon, with 10% H", "guest": "Pb", "method": "Plane-wave PAW DFT in our DFT code, at Γ, in fixed periodic cells with one added atom of the guest. Many starts were proposed by a learned potential, and r²SCAN found every structure here, with a cutoff of 330 eV, coarse grids and a held total spin. Energies are single points at those structures, with a free spin and the program's search for lower electronic states, in r²SCAN, r²SCAN+rVV10 and PBEsol at 570 eV, and in HSE06 and DD-PBE0 at 510 eV. (The cutoffs are smooth, and the program's warnings quote their upper ends, 10% higher.) Another method may prefer another site, spin or path than r²SCAN's. DD-PBE0 is PBE0 with 1/ε∞ of exact exchange, here 0.09. A full shell with a wide gap was tested for a magnetic state only in r²SCAN. There is no spin–orbit coupling, and no thermal or zero-point term. A cell's highest filled and lowest empty Kohn–Sham levels are given where they lie at the guest, shifted for its images, which can put them outside the gap.", "cells": "The film is modelled by 6 periodic cells, with no surface, which were chosen from 20 for a low energy, a wide gap and few dangling bonds. First learned NEP potentials quenched them from the melt at a median rate of about 20 K/ps and a chosen density, with springs against gas molecules, and the learned PET-MAD-S 1.6 annealed those. r²SCAN, in an earlier build of our DFT code, then aged each by keeping whichever of over 100 local disturbances lowered it, and r²SCAN+rVV10 relaxed it to zero stress. This record uses 3 of them.", "check_against_measurements": "We found no measured energy of solution or charge level to check these against. Ten ions' bonds in silica, two silicate glasses and As₂Se₃ were a mean of 3.7% from those in X-ray absorption, and mostly too long, which missed our mark of 3%. The measured ions have compensating charges nearby, which these lack, and six are in a glass of another composition.", "known_errors": "Cells scatter by a median 0.14 eV, and in 10 trials another seed's first search moved the stablest energy by a mean of 0.15 eV (each about 6% of a typical one), and at worst by 0.65 eV. In cells four times as large, 9 energies at charge +1 moved by a mean of 0.02 eV (about 1%), 16 at +2 by 0.10 eV (2%), and 10 at higher charges by 0.25 eV (5%), and at worst by 0.53 eV. About a tenth of charged sites have a potential that is centred away from the guest, and can be further off. VASP's r²SCAN, at the same structures, differed from 21 energies of solution by a mean of 0.04 eV (1.5%). A search twice as hard found a site over 0.1 eV lower for 16 of 81 charges, and ended that much higher for 3. Real films have rarer and deeper sites, and other defects, than a few small cells do, and their density may differ.", "film_alone": {"atoms_in_a_cell": {"H": 12, "Si": 108}, "density_g_per_cm3": 2.16, "r²SCAN_permittivity_at_Γ_as_a_median_of_three_cells": {"static": 11.52, "optical": 11.04}, "gap_at_Γ_eV": {"r²SCAN": 1.27, "r²SCAN+rVV10": 1.26, "PBEsol": 1.04, "HSE06": 1.65, "DD-PBE0": 1.51}}, "definitions": "An energy of solution is that of moving one atom from its own crystal (fcc Pb, relaxed in each semilocal method on a dense mesh), or from the vacuum, to the lowest site found in a cell. Any electrons go to or from the middle of that method's gap. A real contact sets another Fermi level, and each eV higher adds the charge × 1 eV, so a negative energy needn't mean that the metal dissolves. A charge is the whole cell's, and needn't be the guest's oxidation state. Its images are corrected by Kumagai and Oba's scheme. Charges from 0 to +4 were tried. A learned potential relaxed over 100 starts in a cell, in its voids and its bonds, and at each charge r²SCAN relaxed the lowest few and some others. The guest replaces no atom, so a slow reaction with the film could end lower. A charge has values only if r²SCAN leaves no loose electron, hole or spin in the film in at least half of the cells, though the film's own bonds may take up or give a pair of electrons. A level under 0 or over the gap lies in a band. Two of the film's atoms count as bonded up to 0.33 Å over their covalent radii's sum, unless both are Si, Ge, B or P and they share two or more N, O or C neighbours. A bond is listed as broken or made only if their distance also changes by over 0.5 Å, and a metal's contacts with metals, Si or Ge aren't listed.", "stablest_charge_at_mid-gap": {"r²SCAN": "0", "r²SCAN+rVV10": "0", "PBEsol": "0", "HSE06": "0", "DD-PBE0": "0"}, "its_mean_energy_of_solution_eV": {"from_its_crystal": {"r²SCAN": 0.02, "r²SCAN+rVV10": -0.12, "PBEsol": -0.02}, "from_the_free_atom": {"r²SCAN": -2.79, "r²SCAN+rVV10": -3.22, "PBEsol": -3.36, "HSE06": -2.65, "DD-PBE0": -2.71}}, "references'_moments_μB": {"the_free_atom": 2.0}, "mean_charge_levels_over_the_valence_edge_eV": {"r²SCAN": {"+2/0": 0.21}, "r²SCAN+rVV10": {"+2/0": 0.22}, "PBEsol": {"+2/0": 0.17}, "HSE06": {"+2/0": 0.39}, "DD-PBE0": {"+2/0": 0.35}}, "methods_agree_on": {"the_stablest_charge": true, "the_sign_from_its_crystal": false, "the_sign_from_the_free_atom": true}, "by_charge": {"0": {"mean_from_its_crystal_eV": {"r²SCAN": 0.02, "r²SCAN+rVV10": -0.12, "PBEsol": -0.02}, "mean_from_the_free_atom_eV": {"r²SCAN": -2.79, "r²SCAN+rVV10": -3.22, "PBEsol": -3.36, "HSE06": -2.65, "DD-PBE0": -2.71}, "r²SCAN_lowest_sites": {"cell 1": {"from_its_crystal_eV": -0.01, "film's_bonds_changed": {"broken": {"Si–Si": 2}, "made": {"Si–Si": 1}}, "neighbours_Å": "Si 2.74, Si 2.77", "cell's_moment_μB": 0, "atoms_within_3.6_Å_of_the_guest_xyz": "Si 1.30 2.22 -0.95; Si 2.45 -0.98 0.86; H -0.52 -0.54 -2.81; H -2.90 -0.66 0.86; H -2.74 -0.13 -1.46; H -1.01 -2.68 1.25; Si 0.40 1.52 2.80; H 0.99 -3.14 -0.97; Si 2.24 2.41 1.21; Si -1.14 -0.31 3.36"}, "cell 2": {"from_its_crystal_eV": 0.71, "film's_bonds_changed": {"broken": {"Si–Si": 1}}, "neighbours_Å": "Si 2.68, Si 2.81, Si 2.99, Si 3.11", "cell's_moment_μB": 0, "atoms_within_3.6_Å_of_the_guest_xyz": "Si 0.46 2.52 0.78; Si 2.79 -0.03 0.34; Si -2.20 -0.46 1.97; Si 0.21 0.99 -2.94; Si 1.08 2.64 -1.45; Si 2.37 -2.27 0.05; Si 0.71 -2.90 -1.50; Si -0.13 -1.00 3.19"}, "cell 3": {"from_its_crystal_eV": -0.64, "film's_bonds_changed": {"broken": {"Si–Si": 2}, "made": {"Si–Si": 1}}, "neighbours_Å": "Si 2.77, Si 2.85", "cell's_moment_μB": 0, "atoms_within_3.6_Å_of_the_guest_xyz": "H -1.37 0.12 2.19; Si -0.89 2.32 -1.23; Si 2.69 0.48 -0.83; H 0.05 -2.91 0.97; H 0.34 -1.94 -2.39; H -3.17 0.15 0.56; Si -1.55 0.69 -2.84; H -2.30 -1.59 1.84; H -1.53 -2.65 -1.44; H 0.30 2.74 -2.06; Si 0.02 -0.95 -3.46"}}}, "+2": {"mean_from_its_crystal_eV": {"r²SCAN": 0.87, "r²SCAN+rVV10": 0.71, "PBEsol": 0.68}, "mean_from_the_free_atom_eV": {"r²SCAN": -1.95, "r²SCAN+rVV10": -2.39, "PBEsol": -2.67, "HSE06": -1.78, "DD-PBE0": -1.91}, "r²SCAN_lowest_sites": {"cell 1": {"from_its_crystal_eV": 1.08, "charge_correction_in_that_eV": 0.45, "film's_bonds_changed": {"broken": {"Si–Si": 2}, "made": {"Si–Si": 1}}, "neighbours_Å": "Si 2.69, Si 2.80, Si 2.81, Si 2.95", "cell's_moment_μB": 0, "atoms_within_3.6_Å_of_the_guest_xyz": "Si -1.78 -1.59 1.25; Si 0.62 1.87 1.98; Si -0.08 -1.39 -2.44; Si -2.92 0.30 0.23; Si 2.59 0.58 1.89; Si 1.71 -1.58 2.49; Si -2.30 2.39 -0.83; Si 1.71 -2.69 -1.55"}, "cell 2": {"from_its_crystal_eV": 1.02, "charge_correction_in_that_eV": 0.4, "film's_bonds_changed": {"broken": {"Si–Si": 1}, "made": {"Si–Si": 1}}, "neighbours_Å": "Si 2.70, Si 2.83, Si 3.04", "cell's_moment_μB": 0, "atoms_within_3.6_Å_of_the_guest_xyz": "Si 1.79 0.72 1.88; Si 0.14 -2.81 -0.26; Si -0.98 -2.27 1.78; Si -1.25 2.83 -0.97; Si 2.80 1.67 -0.01; Si -2.55 -0.41 2.06; Si 2.52 -2.23 -0.31; Si 1.14 3.09 -0.96; Si -2.39 1.10 -2.23"}, "cell 3": {"from_its_crystal_eV": 0.49, "charge_correction_in_that_eV": 0.45, "film's_bonds_changed": {"broken": {"Si–Si": 4}, "made": {"Si–Si": 4}}, "neighbours_Å": "Si 2.75, Si 2.86", "cell's_moment_μB": 0, "atoms_within_3.6_Å_of_the_guest_xyz": "H -1.26 0.11 2.16; Si -0.81 2.35 -1.19; Si 2.71 0.52 -0.76; H 0.13 -2.88 1.02; H 0.44 -1.97 -2.43; H -3.15 0.11 0.52; Si -1.41 0.70 -2.82; H -2.19 -1.57 1.87; H 0.39 2.76 -2.00; H -1.52 -2.80 -1.45; Si -1.16 1.25 3.15; Si 0.16 -0.94 -3.46"}}}}, "charges_with_no_value": {"+1": "In r²SCAN an electron lies in the film, away from the guest, in most or all of the cells.", "+3": "In r²SCAN a hole lies in the film, or in a new bond between its anions, in most or all of the cells.", "+4": "In r²SCAN a hole lies in the film, or in a new bond between its anions, in most or all of the cells."}, "doubts": ["Some of these results are doubtful; see the notes after them."], "notes_on_the_results": {"doubts": ["No lower charge than the stablest was tried.", "At charge 0 in cell 1, in PBEsol, a hole lies in the film, or in a new bond between its anions.", "At charge +2 in cell 3, in r²SCAN and r²SCAN+rVV10, a hole lies in the film, or in a new bond between its anions."]}, "run_times": ["the guest's starting places, by geometry alone, 3 runs: 13 to 14 s each on 4 vCPUs (AMD EPYC 9755).", "relaxations with a learned potential, and not DFT, 30 runs (121 atoms): 2 to 9 s each on one shared H100.", "relaxations at each charge, in r²SCAN at the searches' cutoff, in our DFT code, 3 runs (121 atoms): 101 to 130 s each on one H100.", "single points in r²SCAN, then r²SCAN+rVV10, then PBEsol, with the search for lower states, in our DFT code, 9 runs (120 to 121 atoms): 88 to 387 s each on 8 vCPUs (AMD EPYC, AMD EPYC 9755).", "single points in HSE06, then DD-PBE0, with the search for lower states, in our DFT code, 3 runs (120 atoms): 24 to 35 s each on one H200.", "relaxations at each charge, in r²SCAN at the searches' cutoff, in our DFT code (121 atoms): 542 s on 4 vCPUs (AMD EPYC 9755).", "single points in HSE06, then DD-PBE0, with the search for lower states, in our DFT code, 6 runs (121 atoms): 28 to 36 s each on one H100.", "relaxations of the film with the guest taken out, in r²SCAN at the searches' cutoff, in our DFT code, 3 runs (120 atoms): 1,542 to 1,599 s each on 4 vCPUs (AMD EPYC 9755).", "single points in r²SCAN, with the search for lower states, in our DFT code, 2 runs (120 atoms): 200 to 437 s each on 8 vCPUs (AMD EPYC 9755).", "the free atom in r²SCAN, in our DFT code (1 atoms): 520 s on 8 vCPUs (AMD EPYC).", "the free atom in r²SCAN+rVV10, in our DFT code (1 atoms): 533 s on 8 vCPUs (AMD EPYC).", "the free atom in PBEsol, in our DFT code (1 atoms): 472 s on 8 vCPUs (AMD EPYC).", "the free atom in HSE06, in our DFT code (1 atoms): 110 s on 8 vCPUs (AMD EPYC).", "the free atom in DD-PBE0, in our DFT code (1 atoms): 160 s on 8 vCPUs (AMD EPYC 9755).", "the guest's own crystal, relaxed in r²SCAN, in our DFT code (1 atoms): 16 s on 8 vCPUs (AMD EPYC).", "the guest's own crystal, relaxed in r²SCAN+rVV10, in our DFT code (1 atoms): 16 s on 8 vCPUs (AMD EPYC).", "the guest's own crystal, relaxed in PBEsol, in our DFT code (1 atoms): 12 s on 8 vCPUs (AMD EPYC)."]}